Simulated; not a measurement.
{"reaction": "Zr(NMe2)3(acac) → Zr(NMe2)2(acac) + NMe2", "what": "Loss of NMe2 from (acetylacetonato)tris(dimethylamido)zirconium as a radical, in the gas", "ligands": {"NMe2": "dimethylamido", "acac": "acetylacetonato"}, "about": "Each species is calculated as one uncharged molecule in vacuum, in its lowest form found, whatever its form in a real solid, liquid or vapour. Molecules are chosen to fill series, and some have never been made.", "series": ["Loss of NMe2 from M(NMe2)3(acac) as a radical, in the gas", "Loss of NMe2 from Zr(NMe2)3Z as a radical, in the gas"], "method": {"program": "The DFT code, in Gaussian basis sets, with all electrons and scalar relativity (X2C).", "structures": "Shapes, conformers and spins were searched with the learned potential OrbMol-v2. The lowest few of each spin were then relaxed in PBE0-D3(BJ), which also gave the harmonic vibrations. That used x2c-TZVPPall on C and H, and the energies' basis on other atoms.", "energies": "Single points on those structures, each with a search for lower electronic states, in x2c-TZVPPall (quadruple zeta from K on) with added diffuse functions, and with no counterpoise correction. Open shells are unrestricted, and so is a singlet where that lowers it. Each species has the spin that is lowest in ωB97M-V, which is the main method. ωB97M(2) is a double hybrid. Its second-order term can fail badly for a partly filled d shell, above all in the first row.", "thermal_terms": "An ideal gas at 1 bar, of rigid rotors with PBE0-D3(BJ)'s unscaled harmonic vibrations. The entropy of modes under about 100 cm⁻¹ is damped by Grimme's formula. Only one conformer counts, so entropies and free energies of floppy molecules are rough. All the methods share these terms, and the spin–orbit shift.", "charges_and_bond_orders": "Intrinsic charges and spin populations come from the DFT code's own form of intrinsic atomic orbitals, and bond orders are Wiberg–Mayer indices in similar orbitals.", "spin_orbit_coupling": "Its shift is that of self-consistent two-component PBE0, in a triple-zeta basis with spin–orbit core potentials on heavy atoms. A light degenerate radical has its first-order lowering instead, and a free F, Cl or Br atom has its hydride's shift plus that lowering (an atom's from the DFT code's built-in PBE atom)."}, "check_against_measurements": "This reaction counts as unchecked, as the check had too few cases like it. On 30 measured transition metals' bond enthalpies (nearly all to F, Cl or methyl, and none of them to Zr or Hf), ωB97M-V is off by a mean of 18 kJ/mol (4.8%), and passes the marks that were set beforehand.", "check_of_the_search": "Of 139 random reactions that were searched again, with 2.5 times the effort and other random starts, 0 of 263 species and 2 of 32 saddles came out over 4 kJ/mol lower. The largest fall in a barrier was 41 kJ/mol (13%). The reaction enthalpies moved by a mean of 0.1 kJ/mol (0.04%). That leaves out 1 whose repeat hadn't ended.", "products_less_reactants": {"enthalpy_at_298_K_kJ_per_mol": {"ωB97M-V": 308.2, "PBE0-D3(BJ)": 278.4, "r²SCAN-D4": 268.9, "ωB97M(2)": 315.8}, "agreement": "The 4 values agree on its sign. They span 47 kJ/mol, or 15% of ωB97M-V's.", "its_parts_kJ_per_mol": {"ωB97M-V electronic energy": 323.6, "spin–orbit shift": 0.0, "PBE0-D3(BJ) zero-point energy": -17.6, "heating to 298 K": 2.2}, "PBE0-D3(BJ)_entropy_at_298_K_J_per_mol_K": 201, "ωB97M-V_Gibbs_energy_at_1_bar_kJ_per_mol": {"298 K": 248, "500 K": 207, "700 K": 166}, "D3(BJ)_dispersion's_part_of_PBE0's_value_kJ_per_mol": 23.7}, "the_broken_bond_in_PBE0-D3(BJ)": {"ligand": "NMe2", "distances_Å": {"Zr–N": 2.059}, "bond_order": 0.92, "relaxed_force_constant_N_per_m": 268, "ligand's_intrinsic_charge_e": -0.36, "ligand's_Bader_charge_e": -0.59, "electronic_energy_to_part_the_unrelaxed_fragments_kJ_per_mol": 374, "their_relaxation_afterwards_kJ_per_mol": {"the rest": -80, "the ligand": -1}}, "ceilings_on_the_rate": {"method": "A rough ceiling, as no path was searched: the equilibrium constant, times the rate at which the two products would rejoin if every collision of hard spheres 5 Å across did so, and at most kT/h. A barrier to rejoining, a change of spin or the need to line up makes the real rate lower, perhaps by powers of ten. It's the forward rate alone, in the high-pressure limit, so a small molecule at a reactor's pressure can be far slower, and a surface far faster. The rates aren't checked against measurements, and an error of 10 kJ/mol changes one 8-fold at 300 °C. The methods share their entropies, whose error can be tenfold too, and isn't in the spread.", "200 °C": {"log10_of_the_rate_per_s": {"ωB97M-V": -13.7, "PBE0-D3(BJ)": -10.4, "r²SCAN-D4": -9.3, "ωB97M(2)": -14.5}, "spread_across_methods_in_powers_of_ten": 5.2, "in_ωB97M-V": {"set_by": "the products' parting", "ΔH_kJ_per_mol": 307, "log10_of_the_prefactor_of_exp(−ΔH/RT)_per_s": 20.2}}, "300 °C": {"log10_of_the_rate_per_s": {"ωB97M-V": -7.8, "PBE0-D3(BJ)": -5.0, "r²SCAN-D4": -4.2, "ωB97M(2)": -8.4}, "spread_across_methods_in_powers_of_ten": 4.3, "in_ωB97M-V": {"set_by": "the products' parting", "ΔH_kJ_per_mol": 306, "log10_of_the_prefactor_of_exp(−ΔH/RT)_per_s": 20.1}}, "400 °C": {"log10_of_the_rate_per_s": {"ωB97M-V": -3.6, "PBE0-D3(BJ)": -1.3, "r²SCAN-D4": -0.6, "ωB97M(2)": -4.2}, "spread_across_methods_in_powers_of_ten": 3.6, "in_ωB97M-V": {"set_by": "the products' parting", "ΔH_kJ_per_mol": 305, "log10_of_the_prefactor_of_exp(−ΔH/RT)_per_s": 20.1}}}, "species": [{"species": "Zr(NMe2)3(acac)", "name": "(acetylacetonato)tris(dimethylamido)zirconium", "formula": "C11H25N3O2Zr", "spin": "singlet", "starts_relaxed": {"by the learned potential": 32, "by DFT, until clearly higher": 2}, "in_PBE0-D3(BJ)": {"bonds_to_the_centre": [{"ligand": "NMe2", "count": 3, "distances_Å": {"Zr–N": 2.058}, "bond_order": 0.92, "relaxed_force_constant_N_per_m": 268, "ligand's_intrinsic_charge_e": -0.36}, {"ligand": "acac", "count": 1, "binds": "by 2 of its 2 possible donor atoms", "distances_Å": {"Zr–O": [2.173, 2.186]}, "sum_of_those_bonds'_orders": 0.88, "ligand's_intrinsic_charge_e": -0.44}], "angles_degrees": {"N–Zr–N": [102, 113], "N–Zr–O": [81, 91, 123, 157], "O–Zr–O": [76]}, "centre's_charge_e": {"intrinsic": 1.48, "Bader": 2.5}, "dipole_moment_D": 2.94, "highest_filled_level_eV": -5.38, "orbital_gap_eV": 3.85, "zero_point_energy_kJ_per_mol": 937.0, "entropy_at_298_K_J_per_mol_K": 680, "strongest_harmonic_infrared_bands_[cm⁻¹,km/mol]": [[988, 229], [1583, 441], [1660, 757], [2959, 700], [2988, 315]], "atoms_Å": "Zr 0.000 0.000 0.000; C -3.085 0.103 0.464; N -1.796 -0.315 0.955; C -1.914 -0.987 2.224; H -3.765 -0.753 0.335; H -3.579 0.802 1.157; H -2.990 0.600 -0.502; H -0.941 -1.328 2.583; H -2.564 -1.873 2.155; H -2.344 -0.331 2.995; C 1.748 0.444 2.516; N 1.386 0.926 1.208; C 2.109 2.128 0.876; H 2.826 0.229 2.584; H 1.515 1.178 3.301; H 1.219 -0.480 2.757; H 3.197 1.961 0.887; H 1.904 2.940 1.592; H 1.839 2.483 -0.119; C -0.449 1.707 -2.749; N -0.475 1.486 -1.333; C -0.979 2.634 -0.615; H -1.452 1.928 -3.145; H 0.190 2.563 -3.014; H -0.066 0.824 -3.258; H -0.359 3.527 -0.780; H -2.008 2.886 -0.910; H -0.993 2.451 0.468; C 1.222 -2.389 -3.636; C 1.016 -2.158 -2.171; O 0.549 -1.024 -1.852; C 1.334 -3.163 -1.258; C 1.163 -3.004 0.118; C 1.521 -4.115 1.055; O 0.709 -1.950 0.647; H 1.623 -3.377 -3.851; H 0.269 -2.262 -4.154; H 1.901 -1.628 -4.024; H 1.727 -4.097 -1.629; H 2.270 -3.755 1.764; H 1.904 -4.991 0.536; H 0.638 -4.391 1.635"}}, {"species": "Zr(NMe2)2(acac)", "name": "(acetylacetonato)bis(dimethylamido)zirconium", "formula": "C9H19N2O2Zr", "spin": "doublet", "⟨S²⟩_in_ωB97M-V": 0.775, "starts_relaxed": {"by the learned potential": 32, "by DFT, until clearly higher": 1}, "in_PBE0-D3(BJ)": {"bonds_to_the_centre": [{"ligand": "NMe2", "count": 2, "distances_Å": {"Zr–N": 2.043}, "bond_order": 0.94, "relaxed_force_constant_N_per_m": 290, "ligand's_intrinsic_charge_e": -0.34}, {"ligand": "acac", "count": 1, "binds": "by 2 of its 2 possible donor atoms", "distances_Å": {"Zr–O": [1.97, 1.97]}, "sum_of_those_bonds'_orders": 1.71, "ligand's_intrinsic_charge_e": -0.86}], "angles_degrees": {"N–Zr–N": [119], "N–Zr–O": [111, 112], "O–Zr–O": [88]}, "centre's_charge_e": {"intrinsic": 1.53, "Bader": 2.48}, "centre's_intrinsic_spin_population": 0.07, "dipole_moment_D": 1.63, "highest_filled_level_eV": -3.67, "orbital_gap_eV": 2.8, "zero_point_energy_kJ_per_mol": 716.7, "entropy_at_298_K_J_per_mol_K": 602, "strongest_harmonic_infrared_bands_[cm⁻¹,km/mol]": [[980, 239], [1292, 158], [1312, 165], [2972, 488], [3018, 163]], "atoms_Å": "Zr 0.000 0.000 0.000; C 0.695 -1.696 -2.603; N 0.195 -1.597 -1.259; C -0.248 -2.869 -0.736; H -0.070 -2.071 -3.298; H 1.556 -2.376 -2.670; H 1.021 -0.721 -2.975; H 0.568 -3.605 -0.708; H -1.062 -3.296 -1.337; H -0.623 -2.763 0.288; C 1.182 2.268 -1.887; N 0.599 1.844 -0.644; C 0.430 2.932 0.291; H 0.562 3.020 -2.395; H 2.178 2.711 -1.742; H 1.300 1.426 -2.575; H -0.016 2.579 1.227; H 1.390 3.403 0.546; H -0.230 3.714 -0.109; C 0.982 -0.878 4.114; C 0.085 -0.558 2.974; O 0.712 -0.407 1.791; C -1.291 -0.422 3.087; C -2.197 -0.126 2.078; C -3.661 0.001 2.291; O -1.795 0.070 0.807; H 0.418 -0.990 5.040; H 1.534 -1.805 3.928; H 1.729 -0.090 4.255; H -1.706 -0.563 4.077; H -4.013 0.996 2.001; H -3.925 -0.169 3.335; H -4.209 -0.719 1.673"}}, {"species": "NMe2", "name": "dimethylaminyl radical", "formula": "C2H6N", "smiles": "C[N]C", "spin": "doublet", "⟨S²⟩_in_ωB97M-V": 0.754}], "run_times": ["search over shapes, conformers and spins, with the learned potential OrbMol-v2, 3 runs (9 to 42 atoms): 11 to 509 s each on 4 vCPUs (AMD EPYC).", "PBE0-D3(BJ) relaxations and vibrations, in the DFT code, 2 runs (33 to 42 atoms): 560 to 916 s each on 16 vCPUs (AMD EPYC).", "single points in four functionals, with PBE0's charges and bond orders, in the DFT code, 2 runs (33 to 42 atoms): 339 to 398 s each on 16 vCPUs (AMD EPYC).", "PBE0-D3(BJ) relaxations and vibrations, in the DFT code (9 atoms): 16 s on 4 vCPUs (AMD EPYC).", "single points in four functionals, with PBE0's charges and bond orders, in the DFT code (9 atoms): 31 s on 4 vCPUs (AMD EPYC).", "PBE0 single points without and with spin–orbit coupling, in the DFT code, 2 runs (33 to 42 atoms): 56 to 274 s each on 16 vCPUs (AMD EPYC).", "PBE0 single points without and with spin–orbit coupling, in the DFT code (9 atoms): 23 s on 4 vCPUs (AMD EPYC).", "PBE0-D3(BJ) single points of the two unrelaxed fragments, in the DFT code (33 atoms): 36 s on 16 vCPUs (AMD EPYC)."]}